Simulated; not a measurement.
{"formula": "MnFe3Ga2", "space_group": "C2/c", "property": "orbital make-up of the electronic states", "method": {"name": "r²SCAN, with Löwdin's projections of the states", "program": "our DFT code", "known_error": "In our tests on 61 crystals, our DFT code and VASP agreed within 0.05 eV on a centre and 1 point on a share nine times in ten, but another choice of orbitals often changes a share by 10 to 60% of itself, and typically moves a centre by 0.1 eV, or by 0.3 for an early metal's d and 0.7 for a metal's p."}, "notes": ["Our DFT code projects the states on free atoms' orbitals, made orthogonal by Löwdin's method, and our own script averages over energy, so counts and shares are approximate.", "A shell's centre is the mean energy of the middle 80% of its filled states, over all its element's atoms, and its marks are the means around their 10% and 90% points. Its count includes its share of the bonds, so a formally empty shell has one too.", "Energies are from the Fermi level, and states are counted down to −12 eV, or −17 for Ga 4s and Ga 4p. A shell may have gaps between its marks, so its centre is a mean and needn't be a level. Weight in a distant band can pull a mark far out, and the centre too.", "Densities of states are of both spins, and are converged to about 5%, except beside narrow peaks and in dips. Those at the Fermi level are averaged over about 0.1 eV, so beside a steep edge they take in its tail.", "The rest of the states lies in shells that aren't named, such as most elements' outer s, or in no orbital, as between the atoms. Most metals' empty p shells aren't projected on, so their neighbours' counts and shares take in part of that weight.", "The remaining notes are on the crystal's structure and ground state.", "r²SCAN puts the magnetic metals Cr, Fe and Co too low in energy beside many of their compounds, so one that has been made can seem unstable, most of all where that element is among its competing phases.", "r²SCAN can give a metal moments that are too large, or that the real one lacks, and can choose the wrong order."], "values": {"filled_shells": {"Mn 3d": {"electrons_per_atom": 5.8, "centre_eV": -2.02, "lower_mark_eV": -4.0, "upper_mark_eV": -0.6}, "Fe 3d": {"electrons_per_atom": 6.8, "centre_eV": -2.17, "lower_mark_eV": -4.1, "upper_mark_eV": -0.7}, "Ga 4s": {"electrons_per_atom": 1.2, "centre_eV": -7.45, "lower_mark_eV": -10.0, "upper_mark_eV": -2.6}, "Ga 4p": {"electrons_per_atom": 2.6, "centre_eV": -3.96, "lower_mark_eV": -7.7, "upper_mark_eV": -1.3}}, "states_at_the_fermi_level_per_eV_per_atom": 0.38, "mean_states_per_eV_per_atom_in_ranges_from_the_fermi_level": {"−1.5 to 0 eV": 1.19, "−0.3 to 0 eV": 0.5, "0 to 0.3 eV": 0.33, "0 to 1.5 eV": 0.42}, "shares_at_the_fermi_level_percent": {"Fe 3d": 54, "Mn 3d": 21, "Ga 4p": 15, "Ga 4s": 2, "the rest": 8}, "states_at_the_fermi_level_per_eV_per_atom_of_its_element": {"Mn 3d": 0.48, "Fe 3d": 0.42, "Ga 4s": 0.027, "Ga 4p": 0.17}}, "structure": {"cell": {"a": 10.33, "b": 8.205, "c": 8.781, "beta": 125.88}, "sites": [["Mn", "8f", 0.2035, 0.1272, 0.0822], ["Fe", "8f", 0.038, 0.3799, 0.9096], ["Fe", "8f", 0.0505, 0.1306, 0.4139], ["Fe", "8f", 0.2001, 0.3781, 0.5753], ["Ga", "8f", 0.1202, 0.1202, 0.7419], ["Ga", "8f", 0.1258, 0.3704, 0.248]], "relaxed_in": "r²SCAN", "starting_structure": "a calculated one from the Alexandria database"}, "ground_state": {"method": "r²SCAN", "program": "our DFT code", "energy_above_hull_meV_per_atom": 76, "magnetic_order": "ferromagnetic"}, "notes_on_the_results": {"notes": ["Within 1.5 eV of the Fermi level the density of states, per eV and atom and averaged over about 0.1 eV, is highest (1.70) at −1.00 eV. It stays above half of that from −2.33 to −0.43 eV, which reaches beyond those 1.5 eV. Within 1.5 eV of the Fermi level it is lowest (0.32) at +0.15 eV."]}, "run_times": {"this_property": ["Our DFT code, r²SCAN single point with density of states (24 atoms, 6×6×6 k-mesh, 11×11×11 k-mesh for the density of states, spin-polarised): 6.0 min on 16 vCPUs (AMD EPYC)."]}}